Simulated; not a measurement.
{"material": "amorphous SiO₂/largely crystalline HfO₂ with an oxide layer of 75% Ce and 25% Sc", "family": "dipole layers between amorphous silica and largely crystalline hafnia", "design": {"dopant": "Ce", "codopant": "Sc", "share": 25}, "added_cations_1e14_per_cm2": {"Ce": 5.44, "Sc": 1.81}, "method": "Learned potentials made this structure. NEP89 quenched the two films, and PET-MAD relaxed them, and then, with every mass set to 25 u, melted the middle of the stack at 5000 K, held it at 3200 K for 4.5 ps, cooled it to 1400 K in 9 ps and then to 100 K, and relaxed it. r²SCAN at 500 eV (PAW, Γ point, dipole correction) then relaxed it for up to 12 steps, towards 0.12 eV/Å. Atoms tagged 0 stayed where the potentials put them, and those tagged 2 moved as one body. The undoped stacks' and crystalline oxides' values were calculated beforehand in the DFT code, with the same PAW files. A threshold shift is the vacuum step of a blank, which is the same stack with a layer of HfO₂, less this stack's.", "check_against_measurements": "This method missed its check: for six elements, differences between mean shifts were 0.32 V off, where 0.25 was allowed and predicting no change gives 0.44. That supports a large change's direction, and not its size. The other quantities are unchecked. No measured shift was compared for Ce. Measured with Sc alone, in other stacks: −0.05 V for a whole film of its oxide, with fixed charge taken out (Adachi et al., ECS Transactions 11(4), 157, 2007).", "limits": "There is no silicon channel, gate metal or fixed charge, and the layer was put at the interface by hand. The potentials have no explicit long-range electrostatics. PET-MAD's energies favour large dipoles more than r²SCAN's do, so it probably exaggerates differences between layers. The slab's free faces can set its gap. The melt's height is fixed by an assumed volume for each oxide, which the added thickness mostly repeats.", "note": "This is one small glass. Its step scatters from glass to glass by 0.6 to 1.2 V, depending on the layer, so only the mean of many is a prediction. A state's shares are as the DFT code divides it among the atoms, and another division would give other shares.", "zero_of_the_shifts": "The blank only adds HfO₂ to HfO₂, which should shift nothing, yet its vacuum step lies 0.26 ± 0.05 V from that of the stack with no layer, for an unknown cause. So the zero of these shifts is unsure by about that much, and those from the blank were mostly more negative than the measured ones.", "threshold_shift_of_all_cells_V": {"mean": -0.376, "standard_error": 0.057, "cells": 125, "mean_from_the_stack_with_no_layer": -0.111}, "r2SCAN": {"vacuum_step_hafnia_less_silica_eV": -1.317, "slab_gap_eV": 1.344, "highest_filled_state_shares": {"O": 0.94, "Si": 0.0, "Hf": 0.04, "Ce": 0.02, "Sc": 0.0}, "lowest_empty_state_shares": {"O": 0.04, "Si": 0.0, "Hf": 0.0, "Ce": 0.96, "Sc": 0.0}, "threshold_shift_V": -0.291, "largest_force_left_eV_per_angstrom": 0.235, "dopants": {"Ce": {"effective_coordination_number": 5.55, "oxygen_bond_angstrom": 2.253, "share_of_its_oxygens_on_Si": 0.31, "share_of_its_oxygens_on_Hf": 0.69}, "Sc": {"effective_coordination_number": 4.35, "oxygen_bond_angstrom": 2.043, "share_of_its_oxygens_on_Si": 0.44, "share_of_its_oxygens_on_Hf": 0.56}}, "Si_O_Si_bridges": 42, "oxygens_on_one_Si": 12, "O_O_bonds": 0}, "structure_from_the_learned_potentials": {"cell_angstrom": [10.5, 10.5, 29.0], "elements": "O O O Si O Si O Si O O O Si Si O Si O Si O O Si O O O Si Si O O O Si Si O Si O Si O Si O Si O Si O O Si O Si O O O O Si O O O O O O O O O O Si O Si O Si O O O O O Si O Hf Hf O Hf O O O O O O Hf O Hf Hf O Hf O Hf O O O O O Hf Hf Hf O O Hf O Hf O O O O Hf Hf O O O Hf O O O Hf O O Hf O O O Hf O O O O O O Hf O Hf O O O Hf O O Hf O O Hf O O O O O Ce O O Sc O Ce O O Ce O O O Ce Ce O Sc O O Ce", "tags": "11101001101000111110100100000011100101010110010010110101001111001000111022211212212212111122111211121212112121212212112221222121211121221212122111111111111111111111111", "positions_angstrom": [[2.351, 5.946, 9.798], [8.049, 6.064, 13.933], [4.704, 0.086, 9.718], [3.048, 6.274, 8.383], [5.654, 5.689, 9.564], [3.704, 4.766, 5.918], [3.866, 1.414, 7.428], [1.65, 8.836, 11.634], [9.082, 0.485, 12.156], [5.513, 8.206, 5.303], [3.784, 4.99, 11.651], [8.765, 9.824, 6.236], [5.03, 0.634, 8.245], [2.208, 0.648, 5.479], [8.063, 0.399, 13.466], [0.633, 2.938, 11.404], [5.612, 7.155, 8.924], [7.181, 10.288, 10.684], [8.583, 1.671, 9.735], [8.962, 6.721, 6.427], [4.866, 9.428, 18.261], [8.94, 5.704, 7.707], [10.147, 10.12, 5.391], [2.589, 6.064, 11.386], [7.987, 1.631, 8.222], [7.657, 6.452, 5.456], [0.04, 3.918, 8.864], [5.44, 9.821, 7.354], [5.764, 9.775, 5.747], [8.961, 4.293, 8.503], [6.358, 7.923, 16.456], [5.702, 9.665, 10.661], [0.976, 1.338, 9.23], [3.611, 1.467, 5.828], [2.461, 5.691, 5.315], [6.451, 4.607, 10.442], [8.666, 0.412, 7.426], [6.235, 2.404, 14.577], [1.766, 6.825, 7.562], [0.739, 10.224, 9.078], [6.324, 6.992, 7.5], [7.909, 4.372, 9.757], [3.812, 3.469, 10.985], [6.371, 1.542, 8.295], [6.106, 6.777, 5.895], [4.699, 1.872, 14.878], [8.414, 3.063, 7.573], [5.112, 5.533, 5.492], [1.591, 9.208, 10.038], [1.471, 6.856, 5.953], [6.066, 8.222, 10.015], [9.746, 9.906, 9.733], [4.819, 0.511, 5.151], [3.395, 2.482, 12.213], [8.879, 8.308, 6.832], [6.741, 5.705, 18.182], [3.632, 4.993, 7.538], [3.628, 3.132, 5.505], [10.49, 4.311, 14.195], [6.716, 5.234, 11.891], [8.694, 0.299, 10.592], [4.993, 9.682, 12.094], [1.202, 9.896, 5.898], [1.726, 8.403, 5.418], [6.615, 5.39, 13.493], [1.096, 9.805, 7.502], [4.09, 7.516, 8.581], [7.354, 10.024, 5.419], [7.127, 2.197, 15.872], [2.656, 3.271, 9.823], [1.02, 2.886, 9.831], [10.402, 6.494, 5.685], [4.159, 9.413, 23.415], [9.416, 9.408, 23.427], [5.306, 0.66, 23.849], [3.071, 2.679, 16.104], [9.516, 4.161, 19.967], [0.38, 2.408, 22.03], [1.971, 10.287, 12.323], [5.632, 5.912, 22.03], [5.302, 4.163, 23.844], [5.55, 6.43, 14.158], [4.155, 5.91, 23.414], [8.162, 2.408, 21.844], [5.791, 0.683, 18.535], [1.497, 0.66, 22.312], [7.073, 2.436, 18.344], [3.008, 6.073, 19.635], [10.389, 10.379, 16.587], [0.389, 4.375, 18.398], [0.383, 9.41, 22.032], [8.157, 5.912, 21.843], [1.751, 0.551, 20.172], [1.502, 6.131, 18.277], [7.611, 10.308, 17.886], [1.492, 7.659, 22.308], [5.69, 7.549, 18.224], [0.653, 0.278, 18.417], [6.988, 0.655, 20.234], [2.866, 0.665, 23.787], [5.702, 3.974, 18.15], [0.059, 7.654, 23.842], [3.245, 9.284, 19.728], [5.302, 7.66, 23.845], [4.053, 6.503, 17.694], [9.942, 8.831, 18.827], [8.12, 0.66, 23.805], [8.163, 5.732, 19.643], [4.157, 2.41, 23.417], [4.569, 2.139, 17.775], [2.905, 5.907, 21.825], [9.496, 5.873, 18.075], [1.493, 4.158, 22.31], [2.911, 9.421, 21.827], [1.664, 4.219, 20.074], [5.637, 9.413, 22.035], [8.498, 2.435, 19.757], [5.385, 3.34, 10.512], [2.862, 4.161, 23.783], [9.414, 2.406, 23.426], [0.377, 5.907, 22.026], [7.306, 7.709, 19.866], [8.117, 7.661, 23.8], [6.747, 4.161, 22.326], [0.059, 4.157, 23.844], [1.96, 9.215, 18.145], [2.91, 2.408, 21.826], [1.888, 7.696, 20.291], [2.863, 7.662, 23.777], [7.532, 9.428, 13.787], [8.344, 9.582, 19.679], [6.988, 4.142, 20.197], [9.411, 5.906, 23.426], [2.837, 4.206, 14.6], [8.116, 4.159, 23.8], [8.166, 9.418, 21.844], [1.455, 3.441, 13.2], [0.063, 0.657, 23.847], [9.588, 0.697, 19.833], [6.752, 0.661, 22.329], [4.272, 4.315, 19.473], [5.636, 2.41, 22.036], [6.747, 7.661, 22.327], [4.398, 7.568, 19.965], [4.322, 0.663, 19.971], [1.404, 5.479, 12.334], [9.116, 0.878, 14.627], [1.608, 6.817, 15.437], [0.411, 7.674, 17.257], [4.668, 4.212, 16.425], [2.794, 7.641, 11.74], [7.433, 7.814, 14.882], [1.81, 1.828, 14.505], [10.399, 6.366, 13.902], [2.633, 9.811, 14.795], [6.281, 3.913, 14.048], [3.802, 0.477, 13.295], [1.958, 3.868, 17.227], [6.778, 1.422, 13.363], [2.109, 1.422, 17.631], [0.674, 10.184, 14.474], [3.692, 5.948, 15.536], [9.561, 7.827, 15.373], [8.655, 1.242, 16.641], [9.83, 2.453, 17.96], [0.436, 8.326, 12.622], [3.026, 2.364, 19.51]]}, "structure_after_r2SCAN": {"cell_angstrom": [10.5, 10.5, 29.0], "elements": "O O O Si O Si O Si O O O Si Si O Si O Si O O Si O O O Si Si O O O Si Si O Si O Si O Si O Si O Si O O Si O Si O O O O Si O O O O O O O O O O Si O Si O Si O O O O O Si O Hf Hf O Hf O O O O O O Hf O Hf Hf O Hf O Hf O O O O O Hf Hf Hf O O Hf O Hf O O O O Hf Hf O O O Hf O O O Hf O O Hf O O O Hf O O O O O O Hf O Hf O O O Hf O O Hf O O Hf O O O O O Ce O O Sc O Ce O O Ce O O O Ce Ce O Sc O O Ce", "tags": "11101001101000111110100100000011100101010110010010110101001111001000111022211212212212111122111211121212112121212212112221222121211121221212122111111111111111111111111", "positions_angstrom": [[2.331, 5.951, 9.781], [8.333, 6.105, 13.803], [4.763, 0.118, 9.752], [3.048, 6.274, 8.383], [5.752, 5.789, 9.709], [3.704, 4.766, 5.918], [3.866, 1.414, 7.428], [1.811, 8.871, 11.554], [9.322, 0.575, 12.038], [5.513, 8.206, 5.303], [3.855, 4.993, 11.551], [8.765, 9.824, 6.236], [5.03, 0.634, 8.245], [2.208, 0.648, 5.479], [8.327, 0.525, 13.345], [0.724, 2.982, 11.386], [5.628, 7.178, 8.925], [7.295, 10.312, 10.708], [8.637, 1.689, 9.705], [8.962, 6.721, 6.427], [5.319, 9.729, 18.009], [8.94, 5.704, 7.707], [10.147, 10.12, 5.391], [2.683, 6.092, 11.335], [7.987, 1.631, 8.222], [7.657, 6.452, 5.456], [0.04, 3.918, 8.864], [5.44, 9.821, 7.354], [5.764, 9.775, 5.747], [8.961, 4.293, 8.503], [6.708, 8.255, 16.251], [5.814, 9.7, 10.644], [1.004, 1.35, 9.23], [3.611, 1.467, 5.828], [2.461, 5.691, 5.315], [6.502, 4.587, 10.473], [8.666, 0.412, 7.426], [6.495, 2.318, 14.576], [1.766, 6.825, 7.562], [0.792, 10.238, 9.053], [6.324, 6.992, 7.5], [7.947, 4.384, 9.774], [3.859, 3.484, 10.856], [6.371, 1.542, 8.295], [6.106, 6.777, 5.895], [4.886, 2.059, 14.64], [8.414, 3.063, 7.573], [5.112, 5.533, 5.492], [1.689, 9.226, 9.972], [1.471, 6.856, 5.953], [6.145, 8.304, 9.921], [9.807, 9.883, 9.674], [4.819, 0.511, 5.151], [3.49, 2.496, 12.088], [8.879, 8.308, 6.832], [7.249, 6.01, 17.934], [3.632, 4.993, 7.538], [3.628, 3.132, 5.505], [10.7, 4.364, 14.222], [6.781, 4.926, 12.019], [8.803, 0.313, 10.53], [5.162, 9.658, 12.107], [1.202, 9.896, 5.898], [1.726, 8.403, 5.418], [6.938, 5.274, 13.581], [1.096, 9.805, 7.502], [4.09, 7.516, 8.581], [7.354, 10.024, 5.419], [7.067, 1.58, 15.884], [2.683, 3.293, 9.728], [1.048, 2.909, 9.799], [10.402, 6.494, 5.685], [4.611, 9.727, 23.181], [9.868, 9.722, 23.193], [5.758, 0.974, 23.615], [3.377, 2.84, 15.929], [9.945, 4.452, 19.726], [0.831, 2.722, 21.796], [2.16, 10.334, 12.204], [6.083, 6.226, 21.796], [5.754, 4.477, 23.61], [5.848, 6.32, 14.178], [4.607, 6.224, 23.18], [8.614, 2.722, 21.61], [6.262, 1.001, 18.131], [1.949, 0.974, 22.078], [7.519, 2.859, 18.004], [3.463, 6.377, 19.43], [10.725, 10.61, 16.41], [0.843, 4.676, 18.192], [0.834, 9.724, 21.798], [8.609, 6.226, 21.609], [2.202, 0.832, 19.942], [2.024, 6.413, 17.988], [8.118, 10.569, 17.711], [1.944, 7.973, 22.074], [6.154, 7.841, 18.047], [1.039, 0.586, 18.25], [7.411, 1.016, 19.945], [3.318, 0.979, 23.554], [6.062, 4.366, 17.902], [0.511, 7.968, 23.608], [3.695, 9.619, 19.479], [5.753, 7.974, 23.611], [4.624, 6.619, 17.555], [10.396, 9.167, 18.687], [8.572, 0.974, 23.571], [8.611, 6.026, 19.438], [4.608, 2.724, 23.183], [4.942, 2.47, 17.559], [3.356, 6.22, 21.591], [9.998, 6.223, 17.913], [1.945, 4.472, 22.076], [3.362, 9.735, 21.593], [2.101, 4.528, 19.836], [6.089, 9.727, 21.801], [8.887, 2.748, 19.504], [5.416, 3.347, 10.368], [3.314, 4.475, 23.549], [9.866, 2.72, 23.193], [0.829, 6.221, 21.793], [7.737, 8.015, 19.652], [8.568, 7.975, 23.566], [7.199, 4.475, 22.092], [0.51, 4.471, 23.61], [2.389, 9.532, 17.908], [3.361, 2.722, 21.592], [2.318, 7.996, 20.038], [3.314, 7.976, 23.543], [7.914, 9.525, 13.654], [8.782, 9.906, 19.51], [7.426, 4.451, 19.97], [9.863, 6.22, 23.192], [3.066, 4.33, 14.412], [8.568, 4.473, 23.566], [8.618, 9.732, 21.61], [1.602, 3.514, 13.15], [0.515, 0.971, 23.613], [10.018, 1.023, 19.677], [7.203, 0.975, 22.095], [4.716, 4.595, 19.319], [6.088, 2.724, 21.802], [7.198, 7.975, 22.093], [4.836, 7.9, 19.73], [4.795, 0.973, 19.666], [1.51, 5.534, 12.296], [9.376, 1.124, 14.458], [1.841, 6.991, 15.261], [0.83, 7.981, 17.127], [5.006, 4.409, 16.17], [2.945, 7.667, 11.672], [7.733, 7.911, 14.718], [2.049, 1.894, 14.388], [10.622, 6.452, 13.868], [2.798, 9.884, 14.669], [6.972, 3.851, 14.389], [3.962, 0.562, 13.173], [2.381, 4.177, 16.988], [7.009, 1.494, 13.244], [2.479, 1.71, 17.428], [0.846, 10.279, 14.285], [3.882, 6.061, 15.457], [9.838, 7.993, 15.269], [9.039, 1.431, 16.459], [10.267, 2.697, 17.76], [0.6, 8.408, 12.548], [3.502, 2.651, 19.321]]}, "run_times": ["melt and quench of 2 cells with the learned potential PET-MAD, 64 runs (167 atoms): 2,553 to 7,236 s each on 4 vCPUs (AMD EPYC, Intel Xeon).", "r²SCAN relaxation, 128 runs (167 atoms): 514 to 8,829 s each on 16 vCPUs (AMD EPYC, Intel Xeon).", "HSE06 single point, 4 runs (167 atoms): 463 to 1,348 s each on 16 vCPUs (AMD EPYC, Intel Xeon)."]}